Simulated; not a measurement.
{"film": "amorphous InGaZnO₄ (cooled at 3 K/ps)", "defect": "an oxygen vacancy", "series": "Oxygen vacancies in amorphous InGaZnO₄ (cooled at 3 K/ps), from site to site", "method": "Plane-wave PAW DFT in our DFT code, at the one k-point (¼, ¼, ¼) and at the film's own fixed lattice. r²SCAN found the structures, with the middle of a smooth cutoff at 330 eV in the searches and then at 540 eV. HSE06, DD-PBE0 and HISS are single points at those structures, at 510 eV. DD-PBE0 has 1/ε∞ = 0.275 of exact exchange, by the film's calculated ε∞, and HISS is a double range-separated hybrid. An even number of electrons was relaxed without spin, and then tested for a lower magnetic state in r²SCAN, but in the hybrids only at saddles with a narrow gap. \"HSE06, relaxed\" is no single point, but has each structure converged again in HSE06. At each charge DFT relaxed starting structures about the site, and for a full shell that stayed there a learned potential proposed more. The lowest form at the site was taken, which needn't be the lowest in the cell. Where hops were searched, it then settled, step by step, into any lower minimum that it reaches with its electrons kept, either over less than 0.2 eV or, if that minimum is no hop away, by a way no higher than its lowest hop. Values are for the settled form unless they say otherwise. A vacancy lies at that O site of the perfect film which is left over when all O are matched to those by the least movement, so it can move while trapped electrons stay on some of the same metals. An ionised one often settles at another site, and its main level then includes that move. Annealing, which wasn't done, would let an ionised one find lower sites and the glass close up further about it, and so raise its levels. A formation energy has the Fermi level at the conduction edge, counts O from ½O₂ and H from ½H₂ at rest, and has Kumagai and Oba's correction for a charge's images. A level (q/q′) is the Fermi level at which those charges tie. Levels are counted from the same method's conduction edge in the perfect cell, with its atoms at rest, so a negative one is in the gap and a positive one in the band. That edge is at Γ, from a 2×2×2 mesh. Electrons that spread over more than a quarter of the atoms are the band's, and give no value. Atoms' shares and charges, lengths and harmonic wavenumbers are r²SCAN's. A free energy adds the ideal gas and three modes for each atom that comes or goes, and no other change in the film's vibrations or edges. To see whether the glass itself had relaxed, each full shell's form was undone, with any missing O put back in the best of up to 25 holes. A form one hop away wasn't, and may include such a gain. It's the end of one of the lowest few hops, and others may end lower. In, Ga and Zn count as bonded to O within 2.65, 2.35 and 2.5 Å, and to H within 2.45, 2.2 and 2.25. A bond to O is broken or made if it passes that by 0.15 Å on both sides. Coordinates are in Å from the O, the vacant site, the H or the middle of two H.", "film's_making": "The film is modelled by 8 cubic, periodic and stoichiometric cells of 168 atoms, with no surface and no hydrogen of their own. A learned potential cooled each from a melt, at 3 K/ps from 1,900 to 700 K, at no pressure. r²SCAN relaxed the cells to zero pressure, though a cube keeps a shear stress of about 1 GPa, and aged them: it put a vacancy (neutral, and +2) or a proton at each O, or a hydride beside each metal atom, relaxed, undid that and relaxed again, and kept any form that was over 0.04 eV lower with no O–O or metal–metal bond. A wider search can still find lower ones. A sputtered or ALD film isn't made so, and its structure may differ.", "known_errors": "At 34 sites r²SCAN's search was repeated with twice the effort and another seed. Of their 60 forms, 49 kept their energy within 0.05 eV. Seven came out lower, by up to 0.4 eV (about 30% of r²SCAN's gap), and four higher, by up to 0.75. Forms in five compositions were relaxed again in cells eight times as large, in r²SCAN at the lower cutoff and with no new search. Some bare vacancies then gave their electrons to the band, and fell by 0.4 to 1.5 eV (30% of r²SCAN's gap or more), so the small cell can hold forms that a film wouldn't. They were all three neutral ones whose filled level lay within 0.3 eV of the conduction edge, three of 13 from there to 0.7, and seven of nine at +1 within 0.6, but none of 13 deeper forms. With electrons kept at the defect, 39 levels moved by 0.05 eV (root mean square; 4% of that gap), and 81 formation energies by 0.06, but 20 others, in which more than five atoms move over 0.5 Å, by 0.18 (15%). At the same structures, 16 r²SCAN levels differed in VASP by 0.04 eV, and 40 formation energies by 0.07 (root mean squares; 3 and 5% of the gap). From each method's conduction edge, 29 levels lay on average 0.57 eV higher in r²SCAN than in the RPA with G₀W₀'s edge, and 0.40 higher in HSE06 (19 and 14% of G₀W₀'s gap). DD-PBE0's and HISS's differed from the RPA's by 2 and 5% of it (root mean squares), though their gaps are 17% wider. Where the ionised vacancy barely stays at its site, how far it settles depends on the search. ", "lab_check": "We found no measured thermodynamic level or formation energy of this defect in an amorphous film, so those and their trends with composition are unchecked. In crystalline ZnO, each method makes the vacancy deep, with no stable +1 charge, as is observed. Its filled level's depth there was 32% (1.0 eV) less than its absorption peak's energy in HSE06, which misses our bar of 0.8 eV, and 9 to 11% less in DD-PBE0 and HISS. With no bar set, 53 neutral vacancies' filled levels in amorphous InGaZnO₄ were compared with the mean optical depths of states in two sorts of transistor, which were put down to vacancies only by comparison with DFT. On average HSE06's were 17 and 31% too shallow, DD-PBE0's 36 and 13% too deep, and HISS's within 15%. HSE06's gap of amorphous InGaZnO₄ is 21% under measured ones, and DD-PBE0's and HISS's are 8 to 9% over.", "cell": {"atoms": "In24 Ga24 Zn24 O96", "side_Å": 12.9, "film's_density_g/cm³": 5.88}, "site": "cell 6, site 148 (InGaZn), an O that was chosen at random, apart from its cell's others", "that_O_in_the_perfect_film": {"its_metals_(and_how_many_O_each_has)": "Ga at 1.82 Å (4 O), Zn at 1.91 Å (4 O), In at 2.07 Å (6 O)", "Bader_charge_e": -1.29, "electron's_potential_energy_over_the_mean_at_O_eV": -0.14, "atoms_within_3.5_Å_xyz": "O 0.00 0.00 0.00; Ga -0.86 -0.06 -1.60; Zn -0.69 1.09 1.41; In 1.24 -1.57 0.55; O -0.58 -2.80 0.55; O -1.08 1.63 -2.25; O -0.54 2.91 0.60; O 0.26 -0.75 -2.92; O -2.50 -0.94 -1.67; O 2.00 -2.20 -1.40; O 3.09 -0.35 1.15; O 0.51 -1.81 2.77; O 2.29 2.45 -0.28; O 0.01 1.07 3.21; O -2.52 0.90 2.15; Ga -0.79 3.11 -1.26"}, "cell's_gap_eV": {"r²SCAN": 1.44, "HSE06": 2.57, "DD-PBE0": 3.51, "HISS": 3.5, "HSE06, relaxed": 2.64}, "calculated_static_permittivity_in_the_correction": 12.8, "charges": [{"charge": "+2", "starting_structures": "29, of which 6 went to another place or bonding", "film's_change": {"furthest_move": "O by 1.54 Å", "move_over_0.5_Å": "9 O, 2 Zn, 3 In and 2 Ga", "bonds_broken": "3 In–O, 2 Ga–O and 3 Zn–O", "bonds_made": "4 In–O, 1 Ga–O and 5 Zn–O"}, "atoms_within_3.5_Å_xyz": "In 1.32 -1.44 0.85; O 0.70 0.30 2.10; Ga -1.18 -0.06 -2.09; O -0.64 -2.37 0.51; Zn -0.42 1.78 1.93; O 0.30 -0.71 -2.84; O -0.50 3.03 0.49; O -1.41 1.69 -2.21; O 1.98 -2.11 -1.18; O 2.25 2.33 -0.29; O -2.66 -0.99 -1.77", "formation_energy_eV": {"r²SCAN": 5.02, "HSE06": 5.4, "DD-PBE0": 6.25, "HISS": 6.54, "HSE06, relaxed": 5.45}, "of_which_the_images'_correction_in_r²SCAN_eV": 0.47, "a_lower_form_one_hop_away": {"hop": "the vacancy moves", "barrier_in_r²SCAN_eV": 1.0, "formation_energy_eV": {"r²SCAN": 3.5, "HSE06": 3.83, "DD-PBE0": 4.68, "HISS": 4.94, "HSE06, relaxed": 3.8}}}, {"charge": "+1", "starting_structures": "6", "trapped_electrons": {"of_the_highest_filled_level": "Ga with 3 O has 35% (and gains 0.54 e)"}, "film's_change": {"furthest_move": "O by 1.56 Å", "move_over_0.5_Å": "9 O, 1 Zn, 3 In and 1 Ga", "bonds_broken": "3 In–O, 1 Ga–O and 3 Zn–O", "bonds_made": "4 In–O, 1 Ga–O and 4 Zn–O"}, "trapped_electrons'_Kohn–Sham_level_eV": {"r²SCAN": -0.86, "HSE06": -1.45, "DD-PBE0": -2.3, "HISS": -2.05, "HSE06, relaxed": -1.46}, "formation_energy_eV": {"r²SCAN": 4.76, "HSE06": 4.96, "DD-PBE0": 5.42, "HISS": 5.79, "HSE06, relaxed": 4.98}, "of_which_the_images'_correction_in_r²SCAN_eV": 0.13}, {"charge": "0", "starting_structures": "25", "trapped_electrons": {"of_the_highest_filled_level": "Ga with 3 O has 13% (and gains 0.66 e), Zn with 3 O has 11% (and gains 0.34 e), In with 5 O has 7% (and gains 0.31 e)", "closest_of_those_metals": "Ga–Zn at 2.71 Å, against 3.23 in the perfect film"}, "film's_change": {"furthest_move": "O by 0.77 Å", "move_over_0.5_Å": "1 O", "bonds_broken": "1 Ga–O and 1 Zn–O", "bonds_made": "1 Zn–O"}, "atoms_within_3.5_Å_xyz": "Ga -0.80 -0.04 -1.37; Zn -0.71 0.89 1.17; In 1.13 -1.48 0.52; O -0.68 -2.71 0.53; O -1.09 1.60 -2.19; O 0.22 -0.67 -2.85; O -0.55 2.82 0.58; O -2.46 -0.93 -1.63; O -0.01 1.00 2.98; O 1.91 -2.19 -1.36; O 3.00 -0.33 1.17; O 2.24 2.40 -0.28; O 0.47 -1.85 2.74; O -2.51 0.86 2.05; Ga -0.79 3.12 -1.27", "trapped_electrons'_Kohn–Sham_level_eV": {"r²SCAN": -1.32, "HSE06": -2.07, "DD-PBE0": -2.93, "HISS": -2.7, "HSE06, relaxed": -2.06}, "formation_energy_eV": {"r²SCAN": 3.88, "HSE06": 3.75, "DD-PBE0": 3.81, "HISS": 4.2, "HSE06, relaxed": 3.74}}], "level_(+2/0)_from_the_conduction_edge_eV": {"r²SCAN": -0.57, "HSE06": -0.83, "DD-PBE0": -1.22, "HISS": -1.17, "HSE06, relaxed": -0.85}, "that_level_with_the_lower_forms_one_hop_away_eV": {"r²SCAN": 0.19, "HSE06": -0.04, "DD-PBE0": -0.44, "HISS": -0.37, "HSE06, relaxed": -0.03}, "stable_charge_at_the_conduction_edge,_before_any_hop": {"r²SCAN": "0", "HSE06": "0", "DD-PBE0": "0", "HISS": "0", "HSE06, relaxed": "0"}, "those_methods_agree_on_it": true, "levels_with_every_charge_at_the_chosen_site_eV": {"(+2/+1)": {"r²SCAN": -0.26, "HSE06": -0.45, "DD-PBE0": -0.83, "HISS": -0.75, "HSE06, relaxed": -0.47}, "(+1/0)": {"r²SCAN": -0.89, "HSE06": -1.21, "DD-PBE0": -1.61, "HISS": -1.6, "HSE06, relaxed": -1.24}}, "correlation_energy_U_there,_the_second_electron's_level_less_the_first's_eV": {"r²SCAN": -0.62, "HSE06": -0.76, "DD-PBE0": -0.77, "HISS": -0.84, "HSE06, relaxed": -0.77}, "notes": ["At charge +2, the film doesn't go back once the defect is undone, but in r²SCAN stays 0.19 eV over where it began.", "In r²SCAN, the other charge is the stable one after that hop."], "note_on_the_runs": "A run of rough relaxations has up to four, with the time of all and the steps of the longest.", "run_times": ["rough r²SCAN relaxations of a search, in our DFT code, 27 runs (167 to 168 atoms): 52 to 607 s each on 8 vCPUs (AMD EPYC).", "relaxations with a learned potential, and not DFT, 2 runs (167 atoms): 3 s each on one shared H100.", "r²SCAN relaxation and single point, in our DFT code, 6 runs (167 to 168 atoms): 175 to 421 s each on 8 vCPUs (AMD EPYC).", "single points in HSE06, DD-PBE0, HISS, with the search for lower states, in our DFT code, 4 runs (167 to 168 atoms): 39 to 116 s each on one H200.", "HSE06 relaxation and single point, in our DFT code, 4 runs (167 to 168 atoms): 22 to 53 s each on one H200.", "rough r²SCAN relaxations of a search, in our DFT code, 3 runs (167 atoms): 158 to 414 s each on 4 vCPUs (AMD EPYC, Intel Xeon).", "the molecule O₂ in each method, in our DFT code (2 atoms): 256 s on 8 vCPUs (AMD EPYC).", "r²SCAN force constants by finite differences, in our DFT code (168 atoms): 191 s on 8 vCPUs (AMD EPYC).", "single points in r²SCAN, HSE06, DD-PBE0, HISS, with the search for lower states, in our DFT code (168 atoms): 142 s on one H200.", "single points in HSE06, with the search for lower states, in our DFT code (168 atoms): 34 s on one H200."]}